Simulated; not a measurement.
{"formula": "K3Cu2Br7", "space_group": "I4/mmm", "property": "electric field gradients and quadrupole couplings", "method": {"name": "r²SCAN+U+rVV10 (U = 3 eV on Cu)", "program": "dft", "known_error": "In our tests on 74 crystals, none a known magnet or with a U, 83 quadrupole couplings lay typically 10% from the measured ones, but small ones can be far off, and in four salts with nearly degenerate d orbitals Fe's Mössbauer splittings were mostly 1.6 to 3 times too large."}, "caution": "Some of these results are doubtful; see the notes after them.", "structure": {"cell": {"a": 5.085, "c": 25.925}, "sites": [["K", "2a", 0, 0, 0], ["K", "4e", 0, 0, 0.1792], ["Cu", "4e", 0, 0, 0.4013], ["Br", "2b", 0, 0, 0.5], ["Br", "4e", 0, 0, 0.3043], ["Br", "8g", 0, 0.5, 0.0933]], "relaxed_in": "r²SCAN+U+rVV10 (U = 3 eV on Cu)", "starting_structure": "a calculated one from the Alexandria database"}, "values": {"sites": null}, "ground_state": {"method": "r²SCAN+U+rVV10", "program": "dft", "energy_above_hull_meV_per_atom": 36, "magnetic_order": "none"}, "notes_on_the_results": {"notes": ["The gradients are for atoms at rest. Vzz is the tensor's principal value of largest size, in 10²¹ V/m², and η its asymmetry. C_Q is the size of eQVzz/h, for ⁶³Cu, which has spin 3/2 and Q = −220 mb (Stone, IAEA, INDC(NDS)-0833, 2021). A site's number counts its element's sites in the structure's order. None is given as a value, since a gradient at Cu didn't settle.", "The gradient at Cu didn't settle, since its Vzz of about −0.64 changes by 0.60 on a coarser mesh of k-points.", "Vzz at other sites: K1 +0.01, K2 −0.44, Br1 +54.2, Br2 +22.4, Br3 +42.4.", "At another element's site that isn't called unsure, a coarser mesh of k-points may change the gradient by up to a quarter, or by 0.04 × 10²¹ V/m² where it is small.", "The remaining notes are on the crystal's structure and ground state.", "The crystal comes out as a metal with its U, which suits insulators: a U favours moments, and an order of charges or orbitals that would open a gap can be missed."]}, "run_times": {"this_property": ["r²SCAN+U+rVV10 single point with electric field gradients (12 atoms, 675 k-points): 21 s on 16 vCPUs (Intel Xeon).", "r²SCAN+U+rVV10 single point with electric field gradients (12 atoms, 256 k-points): 41 s on 4 vCPUs (Intel Xeon).", "Together these used 8.3 vCPU-minutes."]}}